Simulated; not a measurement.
{"formula": "Al2O3", "space_group": "R-3c", "property": "a U for most anions' p and metals' d shells, and the gap", "method": {"name": "ACBN0, starting from the crystal as relaxed in r²SCAN", "program": "Octopus 16.4; Quantum ESPRESSO 7.5", "run_in": "PBEsol+U by ACBN0", "as_run": ["Octopus calculated a U, less its J, for each shell below, from its own orbitals and occupations by ACBN0, self-consistently in PBEsol, without spin or spin–orbit coupling and with no atom moved."], "by_quantity": ["band gap: PBEsol with ACBN0's U's"], "in_general": "ACBN0 gives most anions' p shells and most metals' filled or filling d shells a U, from their Hartree–Fock energy, self-consistently in PBEsol without spin–orbit coupling. Its orbitals aren't orthogonalised, which can change gaps by 1 eV. A magnet starts from its ground state's order, and its orbitals' states aren't searched. On 67 crystals, four magnetic, our tests missed measured gaps by 0.5 eV on average, and by up to 2.4. Octopus calculates the U's and the bands, and Quantum ESPRESSO checks the gap with the same U's. Our own scripts read the gaps from them."}, "notes": ["Octopus calculated a U, less its J, for each shell below, from its own orbitals and occupations by ACBN0, self-consistently in PBEsol, without spin or spin–orbit coupling and with no atom moved.", "Hubbard U: O 2p 9.72 eV. No other shell gets one. A state counts towards a U by its share on that shell, so the U is smaller, often by half, where the shell's band mixes with another.", "The band edges were sought on the k-mesh, and at the ground state's own edges and nearest valleys."], "values": {"band_gap_by_ACBN0_in_eV": 9.52, "mean_U_of_the_most_electronegative_anion's_p_shell_by_ACBN0_in_eV": 9.7}, "structure": {"cell": {"a": 4.759, "c": 12.995}, "sites": [["Al", "12c", 0, 0, 0.1481], ["O", "18e", 0.3064, 0, 0.25]], "relaxed_in": "r²SCAN", "starting_structure": "a measured one from the Crystallography Open Database"}, "notes_on_the_results": {"notes": ["Band gap: those U's give 9.52 eV (Quantum ESPRESSO, which checks it, gives 9.52 eV). It is direct. In plain PBEsol, on the same structure, the gap is 6.19 eV."]}, "run_times": {"this_calculation": ["Octopus, PBEsol ACBN0 self-consistent DFT+U ground state with a second run without U (10 atoms, 4×4×4 k-mesh, 28×30×28 real-space grid): 3.6 min on 16 vCPUs (AMD EPYC)."]}}